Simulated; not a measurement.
{"formula": "Mg2Pt5Sb", "space_group": "Pbam", "property": "electric field gradients and quadrupole couplings", "method": {"name": "r²SCAN", "program": "dft", "known_error": "These runs use's own PAW data, which differ from the ground state's."}, "notes": ["The gradients are for atoms at rest. Vzz is the tensor's principal value of largest size. A coupling is the size of eQVzz/h, for the isotope's tabulated quadrupole moment Q (Stone, IAEA, INDC(NDS)-0833, 2021). A site's number counts its element's sites in the structure's order.", "Spin–orbit coupling is left out, which can move the gradients at and beside Pt and Sb. In our tests it moved some heavy elements' by next to nothing, and Bi's in Bi₂Se₃ by over half."], "caution": "Some of these results are doubtful; see the notes after them.", "structure": {"cell": {"a": 5.665, "b": 11.093, "c": 4.058}, "sites": [["Mg", "4g", 0.1951, 0.1416, 0], ["Pt", "2b", 0, 0, 0.5], ["Pt", "4g", 0.2234, 0.3849, 0], ["Pt", "4h", 0.0431, 0.7449, 0.5], ["Sb", "2d", 0, 0.5, 0.5]], "relaxed_in": "r²SCAN", "starting_structure": "a calculated one from the Alexandria database"}, "values": {"sites": {"Mg": {"Vzz_1e21_V_per_m2": -0.79, "asymmetry": 0.99, "isotope": "25Mg", "quadrupole_coupling_size_MHz": 3.78, "highest_NQR_line_MHz": 1.0}, "Pt1": {"Vzz_1e21_V_per_m2": 17.9, "asymmetry": 0.24, "Vzz_axis": "at 54° to its shortest bond (to Mg)"}, "Pt2": {"Vzz_1e21_V_per_m2": 9.99, "asymmetry": 0.48, "Vzz_axis": "at 37° to its shortest bond (to Mg)"}, "Pt3": {"Vzz_1e21_V_per_m2": -9.96, "asymmetry": 0.38, "Vzz_axis": "towards a neighbouring Pt"}, "Sb": {"Vzz_1e21_V_per_m2": 7.53, "asymmetry": 0.15, "isotope": "121Sb", "quadrupole_coupling_size_MHz": 98.9, "highest_NQR_line_MHz": 29.5}}}, "ground_state": {"method": "r²SCAN", "program": "dft", "energy_above_hull_meV_per_atom": 0, "magnetic_order": "none"}, "notes_on_the_results": {"notes": ["By Löwdin's projections in the DFT code, Pt1's d orbitals hold 9.21 electrons, and dxy + dx²−y² − (dxz + dyz)/2 − dz² is +0.01, with z along the axis of Vzz; Pt2's d orbitals hold 9.20 electrons, and dxy + dx²−y² − (dxz + dyz)/2 − dz² is −0.03, with z along the axis of Vzz; Pt3's d orbitals hold 9.22 electrons, and dxy + dx²−y² − (dxz + dyz)/2 − dz² is +0.03, with z along the axis of Vzz. These counts move charge from anions to cations, so they compare only between sites with like neighbours, and to about 0.03 electron. A positive imbalance makes Vzz more positive, but uneven p orbitals, which aren't counted, often outweigh it.", "The gradient at Pt1, Pt2 and Pt3 is what is left of large parts that cancel.", "At Mg and Sb, a coarser mesh of k-points may change the gradient by up to a quarter, or by 0.04 × 10²¹ V/m² where it is small.", "We haven't compared a gradient at Pt1, Pt2 and Pt3 with measurement, so the known error doesn't cover it.", "Where the asymmetry is near 1, Vzz's sign and axis say little."]}, "run_times": {"this_property": ["r²SCAN single point with electric field gradients (16 atoms, 704 k-points): 2.7 min on 4 vCPUs (Intel Xeon).", "r²SCAN single point with electric field gradients on a coarser k-mesh as a check (16 atoms, 378 k-points): 1.7 min on 4 vCPUs (Intel Xeon).", "r²SCAN single point (16 atoms, 378 k-points): 20 s on 16 vCPUs (AMD EPYC).", "Together these used 23 vCPU-minutes."]}}